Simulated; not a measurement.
{"formula": "K2CuAsBr6", "space_group": "Fm-3m", "property": "effective masses", "method": {"name": "r²SCAN+rVV10 without spin–orbit coupling or phonons, as the bare bands' conductivity masses, averaged over each edge's carriers at 300 K", "program": "The DFT code and BoltzTraP2 26.3.1"}, "notes": ["The distance to the next band is the least at one k-point, among the states within 0.1 eV of the edge.", "The remaining notes are on the crystal's structure and ground state.", "r²SCAN binds monovalent Cu in halides too weakly against divalent Cu and the metal, by 0.3 to 0.5 eV for each Cu atom in our tests against measurement. So it makes the real CuCl, CuBr and CuI unstable, and halides with less Cu too stable.", "r²SCAN+rVV10 puts Cu's and Ag's filled d levels too high, so such a compound's gap is typically 1 to 2 eV too narrow, and can close."], "caution": "Some of these results are doubtful; see the notes after them.", "values": {"electron_mass_mₑ": 0.26, "electron_density_of_states_mass_mₑ": 0.65, "effective_density_of_conduction_states_at_300_K_per_cm3": 1.3e+19, "conduction_bottom_at": "L", "distance_to_the_next_conduction_band_eV": 2.53, "hole_mass_mₑ": 0.35, "hole_density_of_states_mass_mₑ": 0.96, "effective_density_of_valence_states_at_300_K_per_cm3": 2.4e+19, "valence_top_at": "X", "distance_to_the_next_valence_band_eV": 0.49}, "structure": {"cell": {"a": 10.451}, "sites": [["K", "8c", 0.25, 0.25, 0.25], ["Cu", "4a", 0, 0, 0], ["As", "4b", 0.5, 0.5, 0.5], ["Br", "24e", 0.2467, 0, 0]], "relaxed_in": "r²SCAN+rVV10", "starting_structure": "a guess, made by putting other elements into a known structure and scaling its cell"}, "ground_state": {"method": "r²SCAN+rVV10", "program": "dft", "energy_above_hull_meV_per_atom": 39, "magnetic_order": "none"}, "notes_on_the_results": {"notes": ["The gap of these bands, 0.27 eV, is well under HSE06's with spin–orbit coupling, 0.90, so a light band's mass is probably too light."], "on_the_method": {"known_error": "These bands' gap is far from HSE06's, which our tests don't cover, and a light band's mass can then be off by a factor of two or more."}}, "run_times": {"this_property": ["r²SCAN+rVV10 single point with band energies (10 atoms, 5×5×5 k-mesh, bands at 16 k-points): 11 s on 4 vCPUs (Intel Xeon).", "r²SCAN+rVV10 single point with band energies, 5 runs (10 atoms, 5×5×5 k-mesh): from 9 s (bands at 141 k-points) to 23 s (bands at 320 k-points) on 16 vCPUs, summing to 75 s.", "BoltzTraP2, band interpolation and Boltzmann transport (10 atoms, 2 bands, 455 irreducible k-points): 8 s on 4 vCPUs (AMD EPYC).", "Together these used 21 vCPU-minutes."]}}